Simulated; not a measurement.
{"formula": "BaGa2Se4", "space_group": "Cccm", "property": "Raman spectrum", "method": {"name": "harmonic modes at Γ, from force constants by displacements in r²SCAN+rVV10, and Born charges and Raman tensors by perturbation theory in r²SCAN, with Placzek's formula for a powder's areas at 532 nm and 300 K, off resonance", "program": "The DFT code, with our own scripts for the modes, their symmetries and their areas", "known_error": "In our tests on 40 insulators, half of 110 measured Raman lines were met within 1.4%, and nine in ten within 7%; the line of largest area was the one that is measured strongest in 8 of 10 crystals (whose spectra we took from memory), and no efficiency was set against a measured one."}, "notes": ["Strongest means of largest area. Widths aren't calculated, and a narrow line may stand taller.", "Only a few kinds of bond are examined in naming a mode's motion, so it may also stretch others.", "The remaining notes are on the crystal's structure and ground state.", "The gap in r²SCAN+rVV10 is typically 20 to 30% too narrow, by our tests."], "caution": "Some of these results are doubtful; see the notes after them.", "values": {"lines_allowed_by_symmetry": 21, "strongest_line_cm-1": 199, "strongest_line_percent_of_area": 29, "strongest_line_efficiency_1e-9_per_cm_per_sr": 1400, "total_efficiency_1e-9_per_cm_per_sr": 4900, "lines": [{"frequency_cm-1": 33, "symmetry": "B3g", "area_percent_of_strongest": null, "kinetic_energy_and_motion": "Ba 71%, Se 29%"}, {"frequency_cm-1": 54, "symmetry": "B2g", "area_percent_of_strongest": "<1", "kinetic_energy_and_motion": "Ba 54%, Se 44%"}, {"frequency_cm-1": 73, "symmetry": "B3g", "area_percent_of_strongest": "<1", "kinetic_energy_and_motion": "Se 60%, Ga 35%"}, {"frequency_cm-1": 82, "symmetry": "B2g", "area_percent_of_strongest": 22, "kinetic_energy_and_motion": "Se 48%, Ga 34%, Ba 17%"}, {"frequency_cm-1": 86, "symmetry": "B1g", "area_percent_of_strongest": 33, "kinetic_energy_and_motion": "Ga 42%, Se 42%, Ba 16%"}, {"frequency_cm-1": 93, "symmetry": "Ag", "area_percent_of_strongest": 1, "kinetic_energy_and_motion": "Ga 54%, Se 46%"}, {"frequency_cm-1": 99, "symmetry": "B2g", "area_percent_of_strongest": 15, "kinetic_energy_and_motion": "Se 89%"}, {"frequency_cm-1": 107, "symmetry": "B3g", "area_percent_of_strongest": "<1", "kinetic_energy_and_motion": "Se 73%, Ba 23%"}, {"frequency_cm-1": 109, "symmetry": "B1g", "area_percent_of_strongest": 2, "kinetic_energy_and_motion": "Ba 81%"}, {"frequency_cm-1": 119, "symmetry": "B3g", "area_percent_of_strongest": 6, "kinetic_energy_and_motion": "Se 88%"}, {"frequency_cm-1": 132, "symmetry": "B2g", "area_percent_of_strongest": 2, "kinetic_energy_and_motion": "Se 65%, Ba 26%"}, {"frequency_cm-1": 153, "symmetry": "Ag", "area_percent_of_strongest": 8, "kinetic_energy_and_motion": "Se 66%, Ga 34%"}, {"frequency_cm-1": 154, "symmetry": "B1g", "area_percent_of_strongest": "<1", "kinetic_energy_and_motion": "Se 69%, Ga 30%"}, {"frequency_cm-1": 199, "symmetry": "B1g", "area_percent_of_strongest": 8, "kinetic_energy_and_motion": "Se 79%, Ga 21%; stretches Ga–Se"}, {"frequency_cm-1": 199, "symmetry": "Ag", "area_percent_of_strongest": 100, "kinetic_energy_and_motion": "Se 78%, Ga 22%; stretches Ga–Se"}, {"frequency_cm-1": 203, "symmetry": "B3g", "area_percent_of_strongest": "<1", "kinetic_energy_and_motion": "Ga 51%, Se 49%; stretches Ga–Se"}, {"frequency_cm-1": 208, "symmetry": "B2g", "area_percent_of_strongest": 32, "kinetic_energy_and_motion": "Se 54%, Ga 45%; stretches Ga–Se"}, {"frequency_cm-1": 212, "symmetry": "Ag", "area_percent_of_strongest": 77, "kinetic_energy_and_motion": "Se 76%, Ga 24%; stretches Ga–Se"}, {"frequency_cm-1": 214, "symmetry": "B1g", "area_percent_of_strongest": 21, "kinetic_energy_and_motion": "Se 74%, Ga 24%; stretches Ga–Se"}, {"frequency_cm-1": 290, "symmetry": "Ag", "area_percent_of_strongest": 15, "kinetic_energy_and_motion": "Ga 66%, Se 34%; stretches Ga–Se"}, {"frequency_cm-1": 291, "symmetry": "B1g", "area_percent_of_strongest": 3, "kinetic_energy_and_motion": "Ga 70%, Se 30%; stretches Ga–Se"}], "optical_modes_by_where_symmetry_allows_them": {"Raman": "5Ag + 6B1g + 5B2g + 5B3g", "infrared": "3B1u + 6B2u + 6B3u", "neither Raman nor infrared": "3Au"}, "mean_electronic_permittivity": 5.5}, "structure": {"cell": {"a": 6.269, "b": 11.285, "c": 11.334}, "sites": [["Ba", "4a", 0, 0, 0.25], ["Ga", "8l", 0.0007, 0.2573, 0], ["Se", "8k", 0.25, 0.25, 0.163], ["Se", "8l", 0.2405, 0.9131, 0]], "relaxed_in": "r²SCAN+rVV10", "starting_structure": "a calculated one from the Materials Project"}, "ground_state": {"method": "r²SCAN+rVV10", "program": "dft", "energy_above_hull_meV_per_atom": 0, "magnetic_order": "none"}, "notes_on_the_results": {"notes": ["Its lines under 50 cm⁻¹ aren't counted among the strongest, in the shares or in the efficiencies. They lie close to the laser's own line, and their areas go nearly as the inverse square of an unsure frequency. As calculated, and in percent of the strongest line above 50 cm⁻¹, the area is under 1 at 33 cm⁻¹.", "The line at 212 cm⁻¹ is 77% as strong as the strongest, so the calculation's error could make them change places.", "In the vibration at 199 cm⁻¹, with the largest move of an atom taken as 0.1 Å, the first-order changes of length include −0.02 to +0.16 Å for Ga–Se (2.40 to 2.45 Å long, and changing most at 2.45) and −0.02 to 0.00 Å for Ba–Se (3.36 to 3.37 Å long).", "For the three strongest lines above 50 cm⁻¹, the sites with at least 15% of the kinetic energy are: Se2 (50%), Se1 (28%) and Ga (22%) in the Ag line at 199 cm⁻¹; Se2 (53%), Ga (24%) and Se1 (23%) in the Ag line at 212 cm⁻¹; Ga (42%), Se2 (42%) and Ba (16%) in the B1g line at 86 cm⁻¹. An element's sites are numbered in the structure's order.", "With a least direct gap of only 2.31 eV in r²SCAN+rVV10, the Raman strengths are rough, and in our test a gap of 1.2 eV gave ZnO the wrong strongest line. They grow fast as a gap narrows, so any error in the gap shows in them, and a laser of 2.33 eV that is near the real gap, or above it, gives other strengths, by resonance.", "A separate calculation of its harmonic spectrum, by frozen waves, found no imaginary mode at its own wavevectors."]}, "run_times": {"this_property": ["r²SCAN+rVV10 finite-difference Γ-point phonons with their ground state (14 atoms, 48 k-points): 6.2 min on 4 vCPUs (Intel Xeon Platinum 8488C).", "r²SCAN DFPT permittivity and Born charges with their ground state (14 atoms, 48 k-points, further k-points of its own for the field's response): 32 s on 16 vCPUs (AMD EPYC).", "r²SCAN DFPT Raman tensors and χ⁽²⁾ with their ground state (14 atoms, 32 k-points, 108-point k-mesh for the density and further k-points of its own for the field's response): 6.2 min on 16 vCPUs (Intel Xeon).", "Together these used 2.2 vCPU-hours."]}}